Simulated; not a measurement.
{"formula": "La2Rh3PdSi4", "space_group": "P-4m2", "property": "plasma frequency and Fermi velocity", "method": {"name": "r²SCAN", "program": "The DFT code and BoltzTraP2 26.3.1", "known_error": "In our tests on 28 metals, its plasma frequencies missed the measured ones by 13% in the median and were mostly too high, most of all in the magnets Fe and FeSn, at 1.7 and 2.6 times the measured."}, "notes": ["BoltzTraP2 interpolated the bands from 288 irreducible k-points. The sums over the Fermi surface are at 300 K, without spin–orbit coupling. The plasma frequency is Drude's, unscreened. All electrons are taken to have one mean free path λ, which isn't calculated. Correlations that make electrons heavier are left out."], "values": {"plasma_frequency_eV": 3.89, "rms_fermi_velocity_1e5_m_per_s": 3.74, "resistivity_times_mean_free_path_1e-16_ohm_m2": 13.2, "lowest_plasma_frequency_eV": 2.39, "highest_plasma_frequency_eV": 4.46, "resistivity_times_mean_free_path_along_best_axis_1e-16_ohm_m2": 10.2, "resistivity_times_mean_free_path_along_worst_axis_1e-16_ohm_m2": 31.2}, "structure": {"cell": {"a": 4.229, "c": 9.932}, "sites": [["La", "2g", 0, 0.5, 0.2579], ["Rh", "1a", 0, 0, 0], ["Rh", "2g", 0, 0.5, 0.6237], ["Pd", "1b", 0.5, 0.5, 0], ["Si", "1c", 0.5, 0.5, 0.5], ["Si", "1d", 0, 0, 0.5], ["Si", "2g", 0, 0.5, 0.8697]], "relaxed_in": "r²SCAN", "starting_structure": "a calculated one from the Alexandria database"}, "ground_state": {"method": "r²SCAN", "program": "dft", "energy_above_hull_meV_per_atom": 63, "magnetic_order": "none"}, "notes_on_the_results": {"notes": ["The plasma frequency is 4.46 eV in the ab plane and 2.39 along c, with a root mean square of 3.89. On their own k-mesh, these sums have 0.73 states per eV and atom at the Fermi level.", "The resistivity times λ is 10.2 × 10⁻¹⁶ Ω m² in the ab plane and 31.2 along c, with a harmonic mean of 13.2."]}, "run_times": {"this_property": ["r²SCAN single point with band energies (10 atoms, 256 k-points, bands at 50 k-points): 23 s on 4 vCPUs (AMD EPYC).", "r²SCAN single point with band energies, 4 runs (10 atoms, 256 k-points): from 12 s (bands at 126 k-points) to 25 s (bands at 320 k-points) on 16 vCPUs (AMD EPYC), summing to 76 s.", "BoltzTraP2, band interpolation and Boltzmann transport, 3 runs (10 atoms, 9 bands): from 4 s (126 irreducible k-points) to 5 s (50 irreducible k-points) on 4 vCPUs (AMD EPYC), summing to 13 s.", "Together these used 23 vCPU-minutes."]}}